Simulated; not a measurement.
{"series": "Capture at the (+3/+2) level of Si_Ga in crystalline InGaZnO₄, with Ga and Zn ordered in rows, alone and with a neighbouring defect", "what_changes": "the neighbour", "about": "These values are gathered from the members' own records, and the series may have further members that aren't given here. A pair of members is compared in the methods that have both. The methods disagree on it if two put it in opposite orders, each by more than any stated margin, and it's otherwise too close to tell if one is within that margin. Signs are counted likewise. A percentage is null where the mean size is within the margin. Agreement between methods doesn't show that they're right.", "quantities": [{"quantity": "the level above the valence band, in eV", "methods_and_checks": ["DFT, in supercells of 120 to 224 sites, with the screened hybrid HSE06, r²SCAN with 1/ε∞ of exact exchange (DD-r²SCAN), the middle-range hybrid HISS and plain r²SCAN. Each has its own band edges and its own curves, along the line between the two charges' minima. A small v is a vacancy. HSE06's levels passed their lab check, missing 55 measured ones, mostly in Si, Ge and GaN, by 0.13 eV on average (10% of the gap), while HISS's and r²SCAN's failed it. HSE06's differences within a host missed by 0.14 eV, nearly their own mean size, its only three in oxides were about 0.4 eV too shallow, and no gate oxide or silicon nitride was checked."], "members": [{"member": "Si_Ga–v_O", "note": "It lies on site 2 of O's 4 kinds (1 Ga and 3 In at a mean 2.15 Å in the crystal). +2 is never the stable charge. Its own record has further notes.", "HSE06": 2.71, "DD-r²SCAN": 3.32, "r²SCAN": 1.65}, {"member": "N_O–Si_Ga", "note": "It lies on site 3 of O's 4 kinds (2 Ga and 2 Zn at a mean 2.03 Å in the crystal). Its own record has further notes. It's outside the gap in r²SCAN.", "HSE06": 0.66, "DD-r²SCAN": 1.27, "HISS": 1.27, "r²SCAN": -0.3}], "agreement": {"margin": 0.03, "all methods": {"on_each_member's_sign": {"agree": 1, "disagree": 1}, "on_each_pair's_order": {"agree": 1, "disagree": 0}}, "DD-r²SCAN against HSE06": {"on_each_member's_sign": {"agree": 2, "disagree": 0}, "on_each_pair's_order": {"agree": 1, "disagree": 0}, "mean_difference": 0.61, "mean_absolute_difference_as_percent_of_the_mean_size": 36.2, "mean_absolute_difference_in_changes_between_members_as_percent_of_their_mean_size": 0.0}, "r²SCAN against HSE06": {"on_each_member's_sign": {"agree": 1, "disagree": 1}, "on_each_pair's_order": {"agree": 1, "disagree": 0}, "mean_difference": -1.01, "mean_absolute_difference_as_percent_of_the_mean_size": 59.9, "mean_absolute_difference_in_changes_between_members_as_percent_of_their_mean_size": 4.9}}}, {"quantity": "the mean of the two charges' relaxation energies, in eV", "methods_and_checks": ["DFT, in supercells of 120 to 224 sites, with the screened hybrid HSE06, r²SCAN with 1/ε∞ of exact exchange (DD-r²SCAN), the middle-range hybrid HISS and plain r²SCAN. Each has its own band edges and its own curves, along the line between the two charges' minima. A small v is a vacancy. These missed their lab check: 20 in HSE06, mostly in GaN, were too large by 0.17 eV on average (53% of their mean), as an offset and not a factor, though changes within a host were good to 28%."], "members": [{"member": "Si_Ga–v_O", "note": "It lies on site 2 of O's 4 kinds (1 Ga and 3 In at a mean 2.15 Å in the crystal). +2 is never the stable charge. Its own record has further notes. HSE06's, DD-r²SCAN's and r²SCAN's rest on an extended curve.", "HSE06": 0.78, "DD-r²SCAN": 0.96}, {"member": "N_O–Si_Ga", "note": "It lies on site 3 of O's 4 kinds (2 Ga and 2 Zn at a mean 2.03 Å in the crystal). Its own record has further notes. HSE06's and r²SCAN's rest on an extended curve.", "HSE06": 1.63, "DD-r²SCAN": 1.74, "HISS": 1.84, "r²SCAN": 1.31}]}, {"quantity": "the classical barrier to capturing an electron, in eV, where the level is in the gap and the curves give one under 2.5", "methods_and_checks": ["DFT, in supercells of 120 to 224 sites, with the screened hybrid HSE06, r²SCAN with 1/ε∞ of exact exchange (DD-r²SCAN), the middle-range hybrid HISS and plain r²SCAN. Each has its own band edges and its own curves, along the line between the two charges' minima. A small v is a vacancy. These missed their lab check: half of 16 in HSE06 were 0.12 to 2.3 eV where the measured activation energy is under 0.09, so a high one doesn't show that the real capture is slow."], "members": [{"member": "Si_Ga–v_O", "note": "It lies on site 2 of O's 4 kinds (1 Ga and 3 In at a mean 2.15 Å in the crystal). +2 is never the stable charge. Its own record has further notes. HSE06's, DD-r²SCAN's and r²SCAN's rest on an extended curve.", "HSE06": 0.05, "DD-r²SCAN": 0.0}, {"member": "N_O–Si_Ga", "note": "It lies on site 3 of O's 4 kinds (2 Ga and 2 Zn at a mean 2.03 Å in the crystal). Its own record has further notes.", "HSE06": 0.08}]}, {"quantity": "the classical barrier to capturing a hole, in eV, where the level is in the gap and the curves give one under 2.5", "methods_and_checks": ["DFT, in supercells of 120 to 224 sites, with the screened hybrid HSE06, r²SCAN with 1/ε∞ of exact exchange (DD-r²SCAN), the middle-range hybrid HISS and plain r²SCAN. Each has its own band edges and its own curves, along the line between the two charges' minima. A small v is a vacancy. These missed their lab check: half of 16 in HSE06 were 0.12 to 2.3 eV where the measured activation energy is under 0.09, so a high one doesn't show that the real capture is slow."], "members": [{"member": "Si_Ga–v_O", "note": "It lies on site 2 of O's 4 kinds (1 Ga and 3 In at a mean 2.15 Å in the crystal). +2 is never the stable charge. Its own record has further notes."}, {"member": "N_O–Si_Ga", "note": "It lies on site 3 of O's 4 kinds (2 Ga and 2 Zn at a mean 2.03 Å in the crystal). Its own record has further notes. DD-r²SCAN's rests on an extended curve.", "DD-r²SCAN": 0.04, "HISS": 0.05}]}]}